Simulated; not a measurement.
{"formula": "MgZn3Se4", "space_group": "I-42m", "property": "thermal expansion", "method": {"name": "the quasi-harmonic approximation to first order (Grüneisen's relation), by finite displacements in r²SCAN", "program": "The DFT code for the forces and stresses, with our own scripts for the phonons and their sums", "known_error": "In our test of r²SCAN on 31 insulators without moments, mostly simple and all bonded in three dimensions, the mean coefficient near 300 K was typically 9% from the measured one, and nine in ten were within 20%, while the seven whose axes were compared, all uniaxial, were typically 1 × 10⁻⁶/K off along an axis and 4 at worst, which a crystal that expands more may exceed."}, "notes": ["The phonons are frozen waves at 3 special wavevectors, in supercells of up to 32 atoms, with the crystal pulled and pushed by up to 0.8%.", "The modes and the stiffness are kept as at 0 K, so above 300 K a real crystal's coefficient usually rises further than these do.", "The full quasi-harmonic approximation, which lets the crystal soften as it swells and here, as a simplification, takes each frequency as a straight line in the strain, tends to overshoot in insulators.", "The listed modes are at the volume of 0 K, and their Grüneisen parameters are for pressure from all sides. A single mode's is less sure than a group's, above all at a low frequency.", "Left out are defects, melting and other changes of phase, and any anharmonicity beyond the modes' shift with strain.", "A mean coefficient is over the directions, and at one temperature unless a range is named. The bulk moduli are Reuss's bound. Those at 0 and 300 K are the static lattice's at those temperatures' volumes, so they have only the softening that comes from swelling. The modes are grouped by frequency, and their Grüneisen parameters are weighted by heat capacity. Those, the thermal pressures and any compliances are at the volume of 0 K with zero-point motion, and the mean coefficient is the thermal pressure over three times the modulus there.", "Wavevectors q are in the reciprocal axes of the conventional cell.", "The remaining notes are on the crystal's structure and ground state.", "The gap in r²SCAN is typically 20 to 30% too narrow, by our tests."], "structure": {"cell": {"a": 5.739, "c": 11.464}, "sites": [["Mg", "2a", 0, 0, 0], ["Zn", "2b", 0, 0, 0.5], ["Zn", "4d", 0, 0.5, 0.25], ["Se", "8i", 0.2422, 0.2422, 0.3718]], "relaxed_in": "r²SCAN", "starting_structure": "a calculated one from the Alexandria database"}, "values": {"mean_linear_expansion_at_300_K_1e-6_per_K": 7.4, "expansion_by_axis_at_300_K_1e-6_per_K": {"a": 7.2, "b": 7.2, "c": 7.7}, "thermal_pressure_by_axis_at_300_K_MPa_per_K": {"a": 1.3, "b": 1.3, "c": 1.3}, "compliances_at_0_K_per_TPa": {"S11 + S12": 14.4, "S13": -8.8, "S33": 23.2}, "mean_linear_expansion_by_temperature_1e-6_per_K": {"100 K": 3.3, "200 K": 6.5, "300 K": 7.4, "400 K": 7.7, "500 K": 7.9, "700 K": 8.0, "1000 K": 8.1, "1300 K": 8.2}, "mean_linear_expansion_from_300_to_1000_K_1e-6_per_K": 7.9, "fully_quasi_harmonic_expansion_at_300_K_1e-6_per_K": 7.7, "mean_gruneisen_parameter_at_300_K": 0.8, "mean_frequency_by_third_of_the_modes_cm-1": {"lowest": 71, "middle": 173, "highest": 243}, "gruneisen_parameter_by_third_of_the_modes": {"lowest": -0.5, "middle": 1.4, "highest": 1.7}, "part_of_mean_expansion_by_third_of_the_modes_1e-6_per_K": {"lowest": -1.7, "middle": 4.3, "highest": 4.8}, "thermal_pressure_at_300_K_MPa_per_K": 1.3, "zero_point_swelling_percent_of_volume": 0.43, "volume_at_300_K_Å3_per_atom": 23.79, "density_at_300_K_g_per_cm3": 4.68, "static_bulk_modulus_GPa": 61, "bulk_modulus_at_0_K_GPa": 60, "bulk_modulus_at_300_K_GPa": 59, "heat_capacity_at_constant_pressure_at_300_K_J_per_K_mol_atoms": 23.6, "specific_heat_at_300_K_J_per_g_K": 0.352, "calculated_wavevectors": [{"at": "q = (0, 0, 1/2)", "percent_of_zone": 25.0, "modes_as_cm-1_and_gruneisen_parameter": [[37, -0.1], [37, -0.1], [59, 1.3], [72, -1.0], [72, -1.0], [77, -0.7], [87, -0.8], [87, -0.8], [88, -0.7], [160, 1.2], [180, 1.44], [181, 1.25], [190, 1.44], [190, 1.44], [198, 1.91], [198, 1.91], [203, 2.06], [203, 2.06], [205, 1.98], [217, 1.42], [232, 1.4], [289, 1.62], [289, 1.62], [312, 1.32]]}, {"at": "q = (1/2, 0, 0)", "percent_of_zone": 50.0, "modes_as_cm-1_and_gruneisen_parameter": [[59, -0.7], [61, -1.0], [61, -0.6], [65, -0.7], [85, -0.1], [88, -0.1], [94, -0.3], [103, -0.3], [115, 1.2], [144, 1.1], [145, 1.0], [174, 1.32], [184, 1.38], [194, 1.91], [197, 2.06], [199, 1.93], [205, 1.94], [208, 1.85], [212, 1.68], [218, 1.56], [223, 1.48], [284, 1.67], [294, 1.56], [303, 1.41]]}, {"at": "q = (1/2, 1/2, 1/2)", "percent_of_zone": 25.0, "modes_as_cm-1_and_gruneisen_parameter": [[56, -1.2], [58, -1.0], [61, -1.1], [61, -1.1], [71, -0.2], [72, -0.5], [72, -0.5], [81, -0.3], [153, 0.8], [158, 0.9], [158, 0.9], [163, 0.8], [196, 2.07], [197, 1.77], [198, 2.04], [202, 1.9], [202, 1.9], [205, 1.71], [210, 1.59], [210, 1.59], [218, 1.62], [291, 1.58], [291, 1.58], [295, 1.56]]}]}, "ground_state": {"method": "r²SCAN", "program": "dft", "energy_above_hull_meV_per_atom": 11, "magnetic_order": "none"}, "notes_on_the_results": {"notes": ["As a check, a set that samples the zone more coarsely (2 special wavevectors, in supercells of up to 16 atoms) gives a mean coefficient of 7.2 × 10⁻⁶/K and a mean Grüneisen parameter of 0.79, both at 300 K. Along an axis the two sets' coefficients differ by up to 0.9 × 10⁻⁶/K. Both sets were chosen by the learned potentials PET-OMAD and PET-MAD, which give 7.0 and 8.3 × 10⁻⁶/K for the mean coefficient at 300 K, on structures that the potentials relaxed and DFT didn't.", "In the coarser set of wavevectors, the Grüneisen parameters of the groups of modes differ by up to 0.13, and their mean frequencies by up to 2%.", "Modes with a negative Grüneisen parameter, which stiffen as the crystal swells, take 1.9 × 10⁻⁶/K from the mean coefficient, which is 20% of what the rest adds. In the coarser set that share is 23%. They lie at 69 cm⁻¹ on average, with 50% of their kinetic energy on Se.", "In DFT the crystal has no imaginary mode at the wavevectors that were calculated for these numbers, near the volume that zero-point motion gives it. It is stable throughout the zone in the learned potentials PET-OMAD, PET-MAD and PET-OMat, on structures that the potentials relaxed and DFT didn't.", "A separate calculation of its harmonic spectrum, by frozen waves, found no imaginary mode at its own wavevectors."]}, "run_times": {"this_property": ["The learned potential PET-OMAD, relaxation, and quasi-harmonic phonons in supercells (8-atom unit cell): 2.3 min on 4 vCPUs (AMD EPYC).", "The learned potential PET-MAD, relaxation, and quasi-harmonic phonons in supercells (8-atom unit cell): 3.5 min on 4 vCPUs (AMD EPYC).", "The learned potential PET-OMat, relaxation, and quasi-harmonic phonons in supercells (8-atom unit cell): 2.4 min on 4 vCPUs (AMD EPYC).", "r²SCAN single point, 10 runs (8 atoms, 147 k-points): 8 to 23 s each on 4 vCPUs, summing to 1.8 min.", "r²SCAN single point, 4 runs (8 atoms, 147 k-points): 11 to 12 s each on 4 vCPUs (AMD EPYC), summing to 45 s.", "r²SCAN single point, 132 runs: from 9 s (16 atoms, 72 k-points) to 55 s (32 atoms, 48 k-points) on 16 vCPUs, summing to 49 min.", "Together these used 14 vCPU-hours."]}}